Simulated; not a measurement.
{"reaction": "InCl2(NiPr2) → InHCl2 + iPrN=CMe2", "what": "β-Hydride elimination from NiPr2 in dichloro(diisopropylamido)indium, in the gas", "ligands": {"NiPr2": "diisopropylamido"}, "about": "Each species is calculated as one uncharged molecule in vacuum, in its lowest form found, whatever its form in a real solid, liquid or vapour. Molecules are chosen to fill series, and some have never been made.", "series": ["β-Hydride elimination from NiPr2 in MCl2(NiPr2), in the gas", "β-Hydride elimination from X in InCl2X, in the gas", "β-Hydride elimination from NiPr2 in In(NiPr2)Z2, in the gas"], "method": {"program": "The DFT code, in Gaussian basis sets, with all electrons and scalar relativity (X2C).", "structures": "Shapes, conformers and spins were searched with the learned potential OrbMol-v2. The lowest few of each spin were then relaxed in PBE0-D3(BJ), which also gave the harmonic vibrations. That used x2c-TZVPPall on C and H, and the energies' basis on other atoms.", "energies": "Single points on those structures, each with a search for lower electronic states, in x2c-TZVPPall (quadruple zeta from K on) with added diffuse functions, and with no counterpoise correction. Open shells are unrestricted, and so is a singlet where that lowers it. Each species has the spin that is lowest in ωB97M-V, which is the main method. ωB97M(2) is a double hybrid.", "CCSD(T)": "On restricted Hartree–Fock orbitals, in x2c-TZVPPall, plus MP2's change on going to x2c-QZVPPall with added diffuse functions. Hf to Hg instead have cc-pwCVTZ-PP and cc-pwCVQZ-PP, with core potentials. The valence is correlated, with any shells just under it, and the rest is frozen. It isn't extrapolated to a complete basis.", "thermal_terms": "An ideal gas at 1 bar, of rigid rotors with PBE0-D3(BJ)'s unscaled harmonic vibrations. The entropy of modes under about 100 cm⁻¹ is damped by Grimme's formula. Only one conformer counts, so entropies and free energies of floppy molecules are rough. All the methods share these terms, and the spin–orbit shift.", "charges_and_bond_orders": "Intrinsic charges and spin populations come from the DFT code's own form of intrinsic atomic orbitals, and bond orders are Wiberg–Mayer indices in similar orbitals.", "spin_orbit_coupling": "Its shift is that of self-consistent two-component PBE0, in a triple-zeta basis with spin–orbit core potentials on heavy atoms. A light degenerate radical has its first-order lowering instead, and a free F, Cl or Br atom has its hydride's shift plus that lowering (an atom's from the DFT code's built-in PBE atom)."}, "check_against_measurements": "This kind of step is unchecked, as the check had no such case. On 16 measured enthalpies of reductive elimination (of H2, CH4, SiH4 or a halogen, mostly from groups 13 and 14), ωB97M-V is off by a mean of 11 kJ/mol (3.7%), and passes the marks that were set beforehand.", "check_of_the_search": "Of 139 random reactions that were searched again, with 2.5 times the effort and other random starts, 0 of 263 species and 2 of 32 saddles came out over 4 kJ/mol lower. The largest fall in a barrier was 41 kJ/mol (13%). The reaction enthalpies moved by a mean of 0.1 kJ/mol (0.04%). That leaves out 1 whose repeat hadn't ended.", "products_less_reactants": {"enthalpy_at_298_K_kJ_per_mol": {"ωB97M-V": 73.9, "PBE0-D3(BJ)": 79.6, "r²SCAN-D4": 72.8, "ωB97M(2)": 80.5, "CCSD(T)": 81.1}, "agreement": "The 5 values agree on its sign. They span 8 kJ/mol, or 11% of ωB97M-V's.", "its_parts_kJ_per_mol": {"ωB97M-V electronic energy": 92.8, "spin–orbit shift": -0.1, "PBE0-D3(BJ) zero-point energy": -19.9, "heating to 298 K": 1.1}, "PBE0-D3(BJ)_entropy_at_298_K_J_per_mol_K": 186, "ωB97M-V_Gibbs_energy_at_1_bar_kJ_per_mol": {"298 K": 18, "500 K": -22, "700 K": -62}, "D3(BJ)_dispersion's_part_of_PBE0's_value_kJ_per_mol": 22.5}, "barrier": {"path": "One step, in the reactant's spin, in which a hydrogen moves from the ligand's β carbon to the centre, through a four-membered ring. No other mechanism was searched, and one may be faster.", "search": "It's the lowest found in 24 tries with the learned potential OrbMol-v2, refined in PBE0-D3(BJ). Only the potential's own saddle, which lies close by, was followed downhill to both sides.", "check_against_measurements": "This reaction counts as unchecked, as the check had too few cases like it. A check on 9 measured activation energies (of β-hydride elimination from alkyls of B, Al and Ga, and of the decay of SiH4, Si2H6 and GeH4) missed its marks, as only 5 gave a saddle in PBE0. With ωB97M-V added for such saddles, 9 of the same cases give one, and ωB97M-V is off by a mean of 10 kJ/mol (6.3%), and most on Si2H6, whose saddle lies under its products. Its changes between like molecules are 83% off, and too few are clear for a verdict.", "from_the_separate_reactants_to_the_saddle_without_tunnelling": {"enthalpy_at_298_K_kJ_per_mol": {"ωB97M-V": 136.6, "PBE0-D3(BJ)": 133.8, "r²SCAN-D4": 123.1, "ωB97M(2)": 137.7, "CCSD(T)": 138.9}, "agreement": "The 5 values agree on its sign. They span 16 kJ/mol, or 12% of ωB97M-V's.", "its_parts_kJ_per_mol": {"ωB97M-V electronic energy": 153.1, "spin–orbit shift": 0.1, "PBE0-D3(BJ) zero-point energy": -15.2, "heating to 298 K": -1.4}, "PBE0-D3(BJ)_entropy_at_298_K_J_per_mol_K": -14, "ωB97M-V_Gibbs_energy_at_1_bar_kJ_per_mol": {"298 K": 141, "500 K": 142, "700 K": 143}, "D3(BJ)_dispersion's_part_of_PBE0's_value_kJ_per_mol": -0.1}, "saddle_in_PBE0-D3(BJ)": {"imaginary_wavenumber_cm⁻¹": 906, "breaking": [{"bond": "C–H", "length_Å": 1.583, "order": 0.37}, {"bond": "In–N", "length_Å": 2.159, "order": 0.53}], "forming": [{"bond": "In–H", "length_Å": 1.898, "order": 0.41}], "moving_hydrogen's_intrinsic_charge_e": -0.15, "centre's_intrinsic_charge_e": 0.96, "atoms_Å": "In 0.000 0.000 0.000; Cl 1.312 1.736 -0.799; Cl -1.696 0.336 1.547; C -0.476 -3.421 -1.268; C 0.400 -2.222 -1.044; C 1.259 -1.867 -2.230; N 0.957 -1.928 0.171; C 0.635 -2.709 1.364; C 1.335 -4.062 1.345; C 1.094 -1.926 2.582; H -1.051 -3.295 -2.184; H -1.155 -3.605 -0.439; H 0.165 -4.298 -1.396; H -0.702 -1.129 -1.355; H 0.675 -1.801 -3.148; H 1.801 -0.934 -2.073; H 2.002 -2.665 -2.333; H -0.451 -2.871 1.457; H 1.136 -4.604 2.272; H 2.414 -3.913 1.258; H 1.012 -4.691 0.518; H 0.926 -2.500 3.494; H 0.551 -0.984 2.688; H 2.161 -1.707 2.502"}}, "rates": {"method": "Transition-state theory for this one path, with no tunnelling or recrossing. It's capped where the step or its reverse would outrun the collisions of hard spheres 5 Å across. It's the forward rate alone, in the high-pressure limit, so a small molecule at a reactor's pressure can be far slower, and a surface far faster. The rates aren't checked against measurements, and an error of 10 kJ/mol changes one 8-fold at 300 °C. The methods share their entropies, whose error can be tenfold too, and isn't in the spread.", "200 °C": {"log10_of_the_rate_per_s": {"ωB97M-V": -2.7, "PBE0-D3(BJ)": -2.4, "r²SCAN-D4": -1.2, "ωB97M(2)": -2.8, "CCSD(T)": -3.0}, "spread_across_methods_in_powers_of_ten": 1.7, "in_ωB97M-V": {"set_by": "the saddle", "ΔH_kJ_per_mol": 136, "log10_of_the_prefactor_of_exp(−ΔH/RT)_per_s": 12.4}}, "300 °C": {"log10_of_the_rate_per_s": {"ωB97M-V": 0.1, "PBE0-D3(BJ)": 0.3, "r²SCAN-D4": 1.3, "ωB97M(2)": 0.0, "CCSD(T)": -0.1}, "spread_across_methods_in_powers_of_ten": 1.4, "in_ωB97M-V": {"set_by": "the saddle", "ΔH_kJ_per_mol": 136, "log10_of_the_prefactor_of_exp(−ΔH/RT)_per_s": 12.5}}, "400 °C": {"log10_of_the_rate_per_s": {"ωB97M-V": 2.0, "PBE0-D3(BJ)": 2.2, "r²SCAN-D4": 3.1, "ωB97M(2)": 1.9, "CCSD(T)": 1.8}, "spread_across_methods_in_powers_of_ten": 1.2, "in_ωB97M-V": {"set_by": "the saddle", "ΔH_kJ_per_mol": 136, "log10_of_the_prefactor_of_exp(−ΔH/RT)_per_s": 12.6}}}, "species": [{"species": "InCl2(NiPr2)", "name": "dichloro(diisopropylamido)indium", "formula": "C6H14Cl2InN", "spin": "singlet", "starts_relaxed": {"by the learned potential": 32, "by DFT, until clearly higher": 3}, "in_PBE0-D3(BJ)": {"bonds_to_the_centre": [{"ligand": "Cl", "count": 2, "distances_Å": {"In–Cl": 2.319}, "bond_order": 0.89, "relaxed_force_constant_N_per_m": 206, "ligand's_intrinsic_charge_e": -0.37}, {"ligand": "NiPr2", "count": 1, "distances_Å": {"In–N": 2.004}, "bond_order": 0.94, "relaxed_force_constant_N_per_m": 262, "ligand's_intrinsic_charge_e": -0.23}], "angles_degrees": {"Cl–In–Cl": [111], "Cl–In–N": [121, 128]}, "centre's_charge_e": {"intrinsic": 0.98, "Bader": 1.59}, "dipole_moment_D": 4.14, "highest_filled_level_eV": -6.61, "orbital_gap_eV": 4.81, "zero_point_energy_kJ_per_mol": 515.9, "entropy_at_298_K_J_per_mol_K": 513, "strongest_harmonic_infrared_bands_[cm⁻¹,km/mol]": [[365, 70], [1200, 50], [1224, 82], [3121, 87], [3132, 64]], "atoms_Å": "In 0.000 0.000 0.000; Cl 1.134 1.026 -1.744; Cl 0.172 1.267 1.942; C -0.132 -3.484 -1.458; C -1.250 -2.468 -1.260; C -1.405 -1.585 -2.482; N -1.096 -1.677 -0.046; C -1.397 -2.360 1.212; C -0.166 -2.619 2.071; C -2.464 -1.610 1.997; H -0.318 -4.109 -2.335; H -0.034 -4.141 -0.593; H 0.822 -2.969 -1.604; H -2.192 -3.022 -1.138; H -1.624 -2.189 -3.363; H -2.219 -0.871 -2.345; H -0.487 -1.030 -2.697; H -1.812 -3.335 0.928; H -0.420 -3.204 2.957; H 0.264 -1.676 2.423; H 0.598 -3.159 1.509; H -2.737 -2.152 2.905; H -3.359 -1.471 1.390; H -2.097 -0.625 2.298"}}, {"species": "InHCl2", "name": "dichlorohydridoindium", "formula": "HCl2In", "spin": "singlet", "starts_relaxed": {"by the learned potential": 16, "by DFT, until clearly higher": 3}, "in_PBE0-D3(BJ)": {"bonds_to_the_centre": [{"ligand": "H", "count": 1, "distances_Å": {"In–H": 1.695}, "bond_order": 0.89, "relaxed_force_constant_N_per_m": 211, "ligand's_intrinsic_charge_e": -0.16}, {"ligand": "Cl", "count": 2, "distances_Å": {"In–Cl": 2.314}, "bond_order": 0.92, "relaxed_force_constant_N_per_m": 215, "ligand's_intrinsic_charge_e": -0.38}], "angles_degrees": {"Cl–In–Cl": [112], "Cl–In–H": [124]}, "centre's_charge_e": {"intrinsic": 0.91, "Bader": 1.44}, "dipole_moment_D": 2.55, "highest_filled_level_eV": -8.94, "orbital_gap_eV": 6.95, "zero_point_energy_kJ_per_mol": 21.4, "entropy_at_298_K_J_per_mol_K": 312, "strongest_harmonic_infrared_bands_[cm⁻¹,km/mol]": [[360, 161], [378, 42], [465, 40], [1901, 87]], "atoms_Å": "In 0.000 0.000 0.000; H -1.133 -0.720 -1.036; Cl 2.252 -0.532 0.026; Cl -0.516 1.632 1.557"}}, {"species": "iPrN=CMe2", "name": "N-isopropyl-2-propanimine", "formula": "C6H13N", "smiles": "CC(C)=NC(C)C", "spin": "singlet"}], "run_times": ["search over shapes, conformers and spins, with the learned potential OrbMol-v2, 3 runs (4 to 24 atoms): 15 to 229 s each on 4 vCPUs (AMD EPYC).", "PBE0-D3(BJ) relaxations and vibrations, in the DFT code (24 atoms): 454 s on 16 vCPUs (AMD EPYC).", "single points in four functionals, with PBE0's charges and bond orders, in the DFT code, 2 runs (24 atoms): 155 to 171 s each on 16 vCPUs (AMD EPYC).", "PBE0-D3(BJ) relaxations and vibrations, in the DFT code (4 atoms): 104 s on 4 vCPUs (AMD EPYC).", "single points in four functionals, with PBE0's charges and bond orders, in the DFT code (4 atoms): 60 s on 4 vCPUs (AMD EPYC).", "PBE0-D3(BJ) relaxations and vibrations, in the DFT code (20 atoms): 37 s on 8 vCPUs (AMD EPYC).", "single points in four functionals, with PBE0's charges and bond orders, in the DFT code (20 atoms): 65 s on 8 vCPUs (AMD EPYC).", "PBE0 single points without and with spin–orbit coupling, in the DFT code, 2 runs (24 atoms): 43 to 48 s each on 8 vCPUs (AMD EPYC).", "CCSD(T) in a triple-zeta basis, and MP2 in a quadruple-zeta one, in the DFT code, 2 runs (24 atoms): 32 to 34 s each on one H200.", "PBE0 single points without and with spin–orbit coupling, in the DFT code, 2 runs (4 to 20 atoms): 7 to 14 s each on 4 vCPUs (AMD EPYC).", "CCSD(T) in a triple-zeta basis, and MP2 in a quadruple-zeta one, in the DFT code (4 atoms): 13 s on 8 vCPUs (AMD EPYC).", "CCSD(T) in a triple-zeta basis, and MP2 in a quadruple-zeta one, in the DFT code (20 atoms): 142 s on 16 vCPUs (AMD EPYC).", "search for the saddle point, with the learned potential OrbMol-v2 (24 atoms): 441 s on 4 vCPUs (AMD EPYC).", "PBE0-D3(BJ) saddle search and vibrations, in the DFT code (24 atoms): 218 s on 16 vCPUs (AMD EPYC)."]}